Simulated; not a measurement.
{"formula": "Bi2Ge3S6", "space_group": "C2/m", "property": "Seebeck coefficient against doping and temperature", "of": {"carriers": "electrons"}, "method": {"name": "Boltzmann equation at a constant relaxation time, on r²SCAN's bands with spin–orbit coupling", "program": "The DFT code and BoltzTraP2 26.3.1", "known_error": "In our tests on six undoped semimetals at 300 K, it had the wrong sign in four, and missed the measured coefficients by 9 to 177 μV/K. In later tests with the DFT code on ScAs and WSi₂, whose bands overlap by over 1 eV, it had the right signs, and missed their small coefficients by up to 7 μV/K. In our tests on 18 doped crystals with gaps under 1 eV in r²SCAN, it missed 76 measured coefficients by 24 μV/K in the median, and nine in ten by under 100. Our checks add no k-points between the lines that a note describes, so a value can occasionally be off by several times what they show, above all where many bands cross near an edge, as in a supercell."}, "notes": ["The undoped values hang on the gap, and the coefficient above all on the assumption that electrons and holes have the same relaxation time.", "Each mass is that of one parabolic band with as many electrons and the same conductivity or Seebeck coefficient. Those are of the electrons alone, and count the undoped crystal's own among them.", "While one sign of carrier conducts, the coefficient depends on how the relaxation time changes with energy, and not on its length. The second set of values has scattering in proportion to the density of states, which in doped crystals missed measurements by more, nearly always falling short, and sometimes had the wrong sign.", "Doping only moves the Fermi level in the static crystal's bands, which is crude at 10²¹ per cm³. Phonon drag and polarons are left out, and whether the crystal can be so doped or so heated isn't calculated.", "The remaining notes are on the crystal's structure and ground state.", "The ground state's two gaps alone don't show whether spin–orbit coupling has inverted the bands.", "Without spin–orbit coupling, the gap in r²SCAN of a compound of Pb, Bi or Po can be far wider than the real one, as it is in PbTe and Bi₂Te₃.", "With spin–orbit coupling a gap in r²SCAN is usually too narrow, unless the bands are inverted, so it needn't be nearer the real one than the gap without."], "caution": "Some of these results are doubtful; see the notes after them.", "structure": {"cell": {"a": 13.635, "b": 3.889, "c": 20.091, "beta": 91.48}, "sites": [["Bi", "4i", 0.1112, 0, 0.3773], ["Bi", "4i", 0.3577, 0, 0.0502], ["Ge", "4i", 0.0734, 0, 0.1273], ["Ge", "4i", 0.2113, 0, 0.7411], ["Ge", "4i", 0.3851, 0, 0.4411], ["S", "2a", 0, 0, 0], ["S", "2c", 0, 0, 0.5], ["S", "4i", 0.1702, 0, 0.2505], ["S", "4i", 0.2244, 0, 0.6186], ["S", "4i", 0.2635, 0, 0.9087], ["S", "4i", 0.4813, 0, 0.343], ["S", "4i", 0.4697, 0, 0.1617]], "relaxed_in": "r²SCAN", "starting_structure": "a guess, made by putting other elements into another crystal's structure, and relaxing or resizing it with learned potentials"}, "values": {"net_doping_per_cm3": [1e+18, 1e+19, 1e+20, 1e+21], "seebeck_coefficient_microvolt_per_K": {"300 K": [-276, -157, -42, -29], "600 K": [-75, -166, -108, -67], "900 K": [-56, -87, -155, -92]}, "seebeck_coefficient_with_scattering_by_density_of_states_microvolt_per_K": {"300 K": [-208, -88, -5, -25], "600 K": [-111, -125, -28, -11], "900 K": [-93, -96, -58, -13]}, "seebeck_coefficient_by_axis_microvolt_per_K": {"best conducting": {"300 K": [-308, -168, -45, -31], "600 K": [-166, -205, -106, -60], "900 K": [-124, -144, -156, -83]}, "second": {"300 K": [-274, -157, -34, -47], "600 K": [-114, -190, -100, -95], "900 K": [-129, -158, -167, -118]}, "third": {"300 K": [-162, -92, -89, 12], "600 K": [214, 106, -196, -8], "900 K": [200, 189, -105, -31]}}, "conductivity_over_relaxation_time_1e18_per_ohm_m_s": {"300 K": [0.11, 0.82, 5.0, 19], "600 K": [0.58, 0.85, 4.4, 19], "900 K": [1.6, 1.7, 3.8, 18]}, "conductivity_over_relaxation_time_by_axis_1e18_per_ohm_m_s": {"best conducting": {"300 K": [0.16, 1.3, 9.3, 29], "600 K": [0.83, 1.4, 7.8, 29], "900 K": [2.4, 2.6, 6.4, 28]}, "second": {"300 K": [0.12, 0.92, 5.4, 19], "600 K": [0.56, 0.9, 4.6, 20], "900 K": [1.4, 1.6, 3.9, 22]}, "third": {"300 K": [0.042, 0.23, 0.33, 10], "600 K": [0.34, 0.28, 0.67, 7.0], "900 K": [1.0, 0.94, 0.92, 5.4]}}, "undoped_seebeck_coefficient_microvolt_per_K": {"300 K": -43, "600 K": -56, "900 K": -52}, "undoped_seebeck_coefficient_with_scattering_by_density_of_states_microvolt_per_K": {"300 K": -59, "600 K": -106, "900 K": -93}, "undoped_seebeck_coefficient_by_axis_microvolt_per_K": {"best conducting": {"300 K": -167, "600 K": -154, "900 K": -121}, "second": {"300 K": 18, "600 K": -81, "900 K": -124}, "third": {"300 K": 95, "600 K": 203, "900 K": 199}}, "undoped_conductivity_over_relaxation_time_1e18_per_ohm_m_s": {"300 K": 0.049, "600 K": 0.56, "900 K": 1.6}, "undoped_conductivity_over_relaxation_time_by_axis_1e18_per_ohm_m_s": {"best conducting": {"300 K": 0.061, "600 K": 0.79, "900 K": 2.3}, "second": {"300 K": 0.058, "600 K": 0.55, "900 K": 1.4}, "third": {"300 K": 0.028, "600 K": 0.35, "900 K": 1.1}}, "undoped_carriers_of_each_sign_per_cm3": {"300 K": 2.9e+17, "600 K": 5.7e+18, "900 K": 2.5e+19}, "fermi_level_above_the_conduction_band_bottom_eV": {"300 K": [-0.03, 0.04, 0.2, 0.41], "600 K": [-0.04, 0.01, 0.17, 0.41], "900 K": [-0.02, 0.0, 0.12, 0.4]}, "conductivity_mass_in_electron_masses": {"300 K": [0.3, 0.34, 0.56, 1.5], "600 K": [0.43, 0.45, 0.65, 1.5], "900 K": [0.65, 0.66, 0.8, 1.5]}, "seebeck_mass_in_electron_masses": {"300 K": [0.28, 0.3, 0.3, 0.97], "600 K": [0.34, 0.34, 0.43, 1.1], "900 K": [0.46, 0.47, 0.56, 1.1]}, "highest_power_factor_over_relaxation_time_1e10_W_per_m_K2_s": {"300 K": 4.1, "600 K": 9.1, "900 K": 16}, "doping_at_that_power_factor_per_cm3": {"300 K": 5e+20, "600 K": 6e+20, "900 K": 7e+20}, "seebeck_coefficient_at_that_power_factor_microvolt_per_K": {"300 K": -56, "600 K": -82, "900 K": -104}, "with_a_coefficient_of_at_least_100_microvolt_per_K": {"highest_power_factor_over_relaxation_time_1e10_W_per_m_K2_s": {"300 K": 2.1, "600 K": 5.5}, "doping_at_that_power_factor_per_cm3": {"300 K": 1e+19, "600 K": 1e+20}, "seebeck_coefficient_at_that_power_factor_microvolt_per_K": {"300 K": -136, "600 K": -100}}, "gap_of_these_bands_eV": 0.13}, "ground_state": {"method": "r²SCAN", "program": "dft", "energy_above_hull_meV_per_atom": 99, "magnetic_order": "none"}, "notes_on_the_results": {"notes": ["The undoped crystal's own electrons and holes change the coefficient by 10 μV/K or more up to 10¹⁸ per cm³ at 300 K, up to 10¹⁹ at 600 K and up to 10²⁰ at 900 K, and the second set's often at heavier doping and lower temperature too. Those values hang on the gap, and on giving electrons and holes the same relaxation time. r²SCAN usually makes a gap too narrow. HSE06 gives these bands a gap of 0.38 eV.", "The bands have a gap of 0.13 eV, against a gap of 0.56 eV without spin–orbit coupling. A narrow gap or an overlap can change much with the method, and these results with it.", "The sums count the calculated bands' states within 1.2 eV of the band edges, with BoltzTraP2's limit on the Fermi function's argument (fd._FD_XMAX) set to 60. For the second set, our script finds the mean squared velocity at each energy in bins of 0.005 meV, on up to eight randomly shifted k-meshes.", "BoltzTraP2 interpolated the bands from 1,131 k-points that symmetry leaves distinct, and misses further points near the edges by about 1 meV. The crystal's lattice planes lie up to 20.1 Å apart, so each k-point near a band edge was put on a line of 16 across the zone, at right angles to those planes. As a check, the sums were repeated with lines of half as many, and with a Fourier series that is smoother from one line to the next, and on a coarser mesh of the interpolated bands, each time with other random shifts. That changes the given tables of Seebeck coefficients and conductivities by 1% or less, with a coefficient's size taken as at least 86 μV/K and at most 500.", "The values without an axis are for grains of all orientations side by side. In so low a symmetry the axes are the conductivity's principal ones, which are found anew at each doping and temperature. It can conduct under 5% as well along the third as it does at best, so the coefficient there is of little use, and a few carriers of the other sign can set it.", "The highest power factor is sought among the dopings of 10¹⁷ to 10²¹ per cm³ that give the coefficient the carriers' own sign, and leave the Fermi level within 0.5 eV of the gap. At 300 and 600 K its coefficient is under 100 μV/K in size, so the carriers' own conduction of heat would leave a poor thermoelectric."]}, "run_times": {"this_property": ["r²SCAN+SOC single point with band energies, 4 runs (22 atoms, 48 k-points): from 25 s (bands at 5 k-points) to 74 s (bands at 85 k-points) on 16 vCPUs (AMD EPYC), summing to 3.5 min.", "r²SCAN+SOC single point with band energies, 6 runs (22 atoms, 48 k-points): from 1.9 min to 6.4 min (both of those: bands at 165 k-points) on 16 vCPUs (Intel Xeon), summing to 25 min.", "BoltzTraP2, band interpolation and Boltzmann transport, 4 runs (22 atoms, 11 bands): from 15 s (574 irreducible k-points) to 50 s (1,131 irreducible k-points) on 4 vCPUs (AMD EPYC), summing to 2.6 min.", "Together these used 7.7 vCPU-hours."]}}